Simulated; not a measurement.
{"formula": "FeSn4", "space_group": "P4/mmm", "property": "orbital make-up of the electronic states", "method": {"name": "r²SCAN, with Löwdin's projections of the states", "program": "our DFT code", "known_error": "In our tests on 61 crystals, our DFT code and VASP agreed within 0.05 eV on a centre and 1 point on a share nine times in ten, but another choice of orbitals often changes a share by 10 to 60% of itself, and typically moves a centre by 0.1 eV, or by 0.3 for an early metal's d and 0.7 for a metal's p."}, "notes": ["Our DFT code projects the states on free atoms' orbitals, made orthogonal by Löwdin's method, and our own script averages over energy, so counts and shares are approximate.", "A shell's centre is the mean energy of the middle 80% of its filled states, over all its element's atoms, and its marks are the means around their 10% and 90% points. Its count includes its share of the bonds, so a formally empty shell has one too.", "Energies are from the Fermi level, and states are counted down to −12 eV, or −17 for Sn 5s and Sn 5p. A shell may have gaps between its marks, so its centre is a mean and needn't be a level. Weight in a distant band can pull a mark far out, and the centre too.", "Densities of states are of both spins, and are converged to about 5%, except beside narrow peaks and in dips. Those at the Fermi level are averaged over about 0.1 eV, so beside a steep edge they take in its tail.", "The rest of the states lies in shells that aren't named, such as most elements' outer s, or in no orbital, as between the atoms. Most metals' empty p shells aren't projected on, so their neighbours' counts and shares take in part of that weight.", "These states are calculated without spin–orbit coupling, which would split Sn 5p.", "The remaining notes are on the crystal's structure and ground state.", "r²SCAN puts the magnetic metals Cr, Fe and Co too low in energy beside many of their compounds, so one that has been made can seem unstable, most of all where that element is among its competing phases. r²SCAN puts grey tin, the reference for Sn, about 0.1 eV per atom too far below white tin, the metal (against the real difference in Mehl et al., arXiv:2010.07168). So a metal's formation energy can be about 0.1 eV too high for each Sn atom, as our fit to measured intermetallics also finds, with a wide scatter. That changes its energy above the hull only where elemental Sn is a competing phase.", "r²SCAN can give a metal moments that are too large, or that the real one lacks, and can choose the wrong order."], "caution": "The crystal's structure or ground state is in some doubt; see the notes after the results.", "structure": {"cell": {"a": 6.23, "c": 3.113}, "sites": [["Fe", "1a", 0, 0, 0], ["Sn", "4k", 0.261, 0.261, 0.5]], "relaxed_in": "r²SCAN", "starting_structure": "a calculated one from the Alexandria database"}, "values": {"filled_shells": {"Fe 3d": {"electrons_per_atom": 6.8, "centre_eV": -2.98, "lower_mark_eV": -4.6, "upper_mark_eV": -1.0}, "Sn 5s": {"electrons_per_atom": 1.5, "centre_eV": -7.44, "lower_mark_eV": -10.3, "upper_mark_eV": -2.6}, "Sn 5p": {"electrons_per_atom": 2.6, "centre_eV": -3.45, "lower_mark_eV": -8.3, "upper_mark_eV": -0.9}}, "states_at_the_fermi_level_per_eV_per_atom": 0.35, "mean_states_per_eV_per_atom_in_ranges_from_the_fermi_level": {"−1.5 to 0 eV": 0.52, "−0.3 to 0 eV": 0.38, "0 to 0.3 eV": 0.4, "0 to 1.5 eV": 0.62}, "shares_at_the_fermi_level_percent": {"Sn 5p": 50, "Fe 3d": 34, "Sn 5s": 11, "the rest": 4}, "states_at_the_fermi_level_per_eV_per_atom_of_its_element": {"Fe 3d": 0.6, "Sn 5s": 0.05, "Sn 5p": 0.22}}, "ground_state": {"method": "r²SCAN", "program": "our DFT code", "energy_above_hull_meV_per_atom": 136, "magnetic_order": "antiferromagnetic"}, "notes_on_the_results": {"notes": ["Within 1.5 eV of the Fermi level the density of states, per eV and atom and averaged over about 0.1 eV, is highest (0.85) at +1.00 eV. Within 1.5 eV of the Fermi level it is lowest (0.33) at −0.45 eV.", "The remaining notes are on the crystal's structure and ground state.", "The crystal's relaxation moved far from the starting structure.", "The crystal's relaxation began in space group P4/mcc with 10 atoms in the primitive cell, and ended within 0.03 Å of the higher symmetry of space group P4/mmm."]}, "run_times": {"this_property": ["Our DFT code, r²SCAN single point with density of states (10 atoms, 6×6×6 k-mesh, 11×11×11 k-mesh for the density of states, spin-polarised): 80 s on 16 vCPUs (AMD EPYC)."]}}